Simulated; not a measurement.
{"formula": "Sc4Au5In", "space_group": "P4/mmm", "property": "plasma frequency and Fermi velocity", "method": {"name": "r²SCAN", "program": "The DFT code and BoltzTraP2 26.3.1", "known_error": "In our tests on 28 metals, its plasma frequencies missed the measured ones by 13% in the median and were mostly too high, most of all in the magnets Fe and FeSn, at 1.7 and 2.6 times the measured."}, "notes": ["BoltzTraP2 interpolated the bands from 275 irreducible k-points. The sums over the Fermi surface are at 300 K, without spin–orbit coupling. The plasma frequency is Drude's, unscreened. All electrons are taken to have one mean free path λ, which isn't calculated. Correlations that make electrons heavier are left out."], "values": {"plasma_frequency_eV": 4.76, "rms_fermi_velocity_1e5_m_per_s": 5.66, "resistivity_times_mean_free_path_1e-16_ohm_m2": 12.8, "lowest_plasma_frequency_eV": 4.32, "highest_plasma_frequency_eV": 4.97, "resistivity_times_mean_free_path_along_best_axis_1e-16_ohm_m2": 11.7, "resistivity_times_mean_free_path_along_worst_axis_1e-16_ohm_m2": 15.7}, "structure": {"cell": {"a": 3.416, "c": 16.746}, "sites": [["Sc", "2g", 0, 0, 0.0999], ["Sc", "2g", 0, 0, 0.3008], ["Au", "1c", 0.5, 0.5, 0], ["Au", "2h", 0.5, 0.5, 0.199], ["Au", "2h", 0.5, 0.5, 0.3895], ["In", "1b", 0, 0, 0.5]], "relaxed_in": "r²SCAN", "starting_structure": "a calculated one from the Alexandria database"}, "ground_state": {"method": "r²SCAN", "program": "dft", "energy_above_hull_meV_per_atom": 81, "magnetic_order": "none"}, "notes_on_the_results": {"notes": ["The plasma frequency is 4.97 eV in the ab plane and 4.32 along c, with a root mean square of 4.76. On their own k-mesh, these sums have 0.53 states per eV and atom at the Fermi level.", "The resistivity times λ is 11.7 × 10⁻¹⁶ Ω m² in the ab plane and 15.7 along c, with a harmonic mean of 12.8."]}, "run_times": {"this_property": ["r²SCAN single point with band energies (10 atoms, 256 k-points, bands at 56 k-points): 17 s on 4 vCPUs (AMD EPYC).", "r²SCAN single point with band energies, 4 runs (10 atoms, 256 k-points): from 11 s (bands at 126 k-points) to 15 s (bands at 320 k-points) on 16 vCPUs (AMD EPYC), summing to 53 s.", "BoltzTraP2, band interpolation and Boltzmann transport, 3 runs (10 atoms, 10 bands): from 6 s (56 irreducible k-points) to 9 s (275 irreducible k-points) on 4 vCPUs (AMD EPYC), summing to 24 s.", "Together these used 17 vCPU-minutes."]}}